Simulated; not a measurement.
{"step": "CH2CHO* → CH2CO* + H*", "face": "Ru(0001)", "about": "Part of a network of reactions for the thermal atomic layer deposition of Ru on itself. The slab was cut from the crystal at rev-vdW-DF2's lattice (a = 2.711, c = 4.276 Å), and is 6.4 Å thick, with its lowest 50% of atoms held. In rev-vdW-DF2's tests of this slab with Cl, CO and an adatom, a finer k-mesh than the energies' moved an energy of adsorption by up to 0.01 eV (0.5%), a wider cell (where the site was the same) by 0.01 eV (0.6%), and more held layers by 0.07 eV (3.3%), where the percentages are of those energies' mean size.", "method": "Plane-wave PAW DFT in our DFT code. rev-vdW-DF2 made the structures and vibrations, from starts that learned potentials proposed, and r²SCAN+rVV10, optB88-vdW and RPBE are single points on those structures. optB88-vdW is close kin to rev-vdW-DF2, so their agreement shows little, and RPBE has no dispersion, so it binds large fragments too weakly. A star marks what is adsorbed. Each fragment is alone in its cell on a clean face, where a film that grows is crowded and rough. Energies are electronic, with no zero-point energy unless they say so. The slab is Ru64, with its lowest 32 atoms held, in a cell of 1.02 nm² by 22.5 Å, with a dipole correction. Its k-mesh is 2×2 shifted for structures and 3×3 shifted for energies, which are extrapolated from a Gaussian smearing of 0.2 eV. Each energy had a search for lower electronic states. rev-vdW-DF2's also tested for a magnet, and the other methods have spin only where it found one. Wavenumbers are with the slab held still, so by the reduced mass the stretch of a bond to one of its atoms is too low, by up to about half where that atom is much the lighter. Reactants and products are each at their lowest found, and apart, from runs that aren't among those timed here. Atoms count as bonded within 1.22 times the sum of their covalent radii plus 0.1 Å, and hollows of different stacking aren't told apart.", "search": "The learned potential PET-MAD began 18 scans and 40 guesses with the bonds half made, and refined the lowest, which it also tried at 24 other places. Another learned potential climbed from 32 copies of the lowest tops. DFT tried 2 of the lowest paths, and a lower one may exist. Moves between sites and conformers are taken to be faster than the step. One calculator jumped between all these structures, which is the likely cause of any warning on its trajectory's energy.", "known_errors": ["Against 15 barriers of small molecules on Ru, Rh, Ir and NiAl, derived from measurements (three are those of functionals that match molecular beams, one of them RPBE), the mean absolute error was 0.41 eV (46% of the mean size) in rev-vdW-DF2, 0.50 (55%) in r²SCAN+rVV10, 0.35 (39%) in optB88-vdW and 0.16 (18%) in RPBE. On average rev-vdW-DF2 put the 7 from the gas 0.56 eV (77%) too low, the 5 splittings on the surface 0.29 eV (31%) too low and the 3 recombinations 0.28 eV (22%) too high. In rev-vdW-DF2, 29 differences between them of over 0.2 eV (0.87 on average) were 58% off, and 86% had the right sign. So rev-vdW-DF2 missed our pass mark (0.2 eV and 25%, with differences under 50% off and 85% right in sign). RPBE met it. Trends between faces are barely tested. No measured case had a halogen, a precursor or a large ligand, or was on Mo or a silicide.", "A random 162 steps were searched again on PET-MAD alone, about three times as hard and from another seed. In rev-vdW-DF2 its top was over 0.1 eV lower (about 14% of a typical barrier) in 24, and that much higher in 11. Only 10 of the lower ones were converged saddles that lead to the products, and those were at most 0.5 eV lower.", "As a test of the program alone, VASP made r²SCAN+rVV10 single points on the same structures for 1099 steps of smaller fragments without spin. Its barriers differed from our DFT code's by a mean 0.004 eV (0.6% of their mean size), and by at most 0.03."], "outcome": "The top is a saddle that was converged on DFT's forces, with a negative curvature along its mode. DFT relaxations from its two sides gave the structures before and after it. Those could stop at 0.05 eV/Å, so either may be a shelf and no true minimum.", "top_above_the_reactants_eV": {"rev-vdW-DF2": 0.22, "r²SCAN+rVV10": 0.2, "optB88-vdW": 0.26, "RPBE": 0.16, "range": "0.10 eV, 48% of their mean size (0.06 eV without RPBE)"}, "reaction_energy_eV": {"rev-vdW-DF2": -0.29, "r²SCAN+rVV10": -0.32, "optB88-vdW": -0.25, "RPBE": -0.32, "range": "0.07 eV, 24% of their mean size (0.07 eV without RPBE)", "signs": "agree"}, "rates": {"about": "By transition-state theory, at kT/h over the highest in free energy of the top and the two sides, with no tunnelling, diffusion or count of equivalent paths. Where two fragments meet, a constant is per site, and is to be multiplied by both coverages. The adsorbate's atoms vibrate harmonically on a rigid slab, with imaginary modes and those under 50 cm⁻¹ raised to that, which understates the entropy of what is loosely bound.", "°C": [200, 300, 400], "forward": {"rev-vdW-DF2_zero_point_change_to_the_top_eV": -0.14, "rev-vdW-DF2_prefactor_over_the_top_at_300_°C_per_s": "1.0e+13", "log10_rate_constant_per_s": {"rev-vdW-DF2": [12.1, 12.3, 12.5], "r²SCAN+rVV10": [12.3, 12.5, 12.6], "optB88-vdW": [11.7, 12.0, 12.2], "RPBE": [12.6, 12.8, 12.9], "range": [0.9, 0.8, 0.7], "range_without_RPBE": [0.6, 0.5, 0.4]}}, "backward": {"rev-vdW-DF2_zero_point_change_to_the_top_eV": -0.01, "rev-vdW-DF2_prefactor_over_the_top_at_300_°C_per_s": "9.6e+12", "log10_rate_constant_per_s": {"rev-vdW-DF2": [7.6, 8.6, 9.3], "r²SCAN+rVV10": [7.5, 8.5, 9.2], "optB88-vdW": [7.7, 8.6, 9.3], "RPBE": [7.8, 8.7, 9.4], "range": [0.3, 0.2, 0.2], "range_without_RPBE": [0.2, 0.1, 0.1]}}}, "in_rev-vdW-DF2": {"apart": {"CH2CHO*": "C to 2 Ru; C to 1 Ru; O to 2 Ru", "CH2CO*": "C to 1 Ru; C to 3 Ru; O to 1 Ru", "H*": "H to 3 Ru"}, "along_the_path": {"before": {"eV_against_the_top_on_the_structures_mesh": -0.18, "parting_C4–H5_Å": 1.16, "bonded": "C to 1 Ru; C to 3 Ru; O to 1 Ru"}, "top": {"eV_against_the_top_on_the_structures_mesh": 0.0, "parting_C4–H5_Å": 1.54, "bonded": "C to 1 Ru; C to 3 Ru; H to 1 Ru; O to 1 Ru"}, "after": {"eV_against_the_top_on_the_structures_mesh": -0.53, "parting_C4–H5_Å": 2.92, "bonded": "C to 1 Ru; C to 3 Ru; H to 3 Ru; O to 1 Ru"}}, "at_the_top": {"bonds_to_the_slab_Å": {"C1–Ru(s)": [2.22], "C4–Ru(s)": [2.14, 2.34, 2.47], "H5–Ru(s)": [1.69], "O6–Ru(s)": [2.08]}, "own_bonds_Å": {"C1–H2": 1.09, "C1–H3": 1.1, "C1–C4": 1.43, "C4–O6": 1.3}, "bader_charge_e": -0.62, "bader_charges_e": {"C1": -0.14, "H2": 0.06, "H3": 0.04, "C4": 0.5, "H5": -0.05, "O6": -1.03}, "work_function_eV": {"clean": 5.3, "with_it": 5.11}, "d_band_centre_of_the_bonded_atoms_when_clean_eV": -1.46, "largest_move_of_a_slab_atom_Å": 0.1, "wavenumbers_cm-1": "706i 109 178 207 336 360 469 589 597 674 870 941 1061 1306 1397 1767 2978 3069", "structure_Å": "C1 0.00 0.00 2.19; H2 -0.74 0.46 2.86; H3 1.04 0.25 2.42; C4 -0.27 -1.32 1.72; H5 1.00 -2.19 1.76; O6 -1.36 -1.97 2.02; Ru(s) -0.49 0.30 0.05; Ru(s) -1.89 -2.11 0.02; Ru(s) 0.87 -2.10 0.09"}}, "run_times": ["a search for a fragment's poses with the learned potential PET-MAD (70 atoms): 307 s on 16 vCPUs (Intel Xeon).", "a search for a step's saddles with the learned potential PET-MAD (70 atoms): 669 s on 16 vCPUs (AMD EPYC).", "rev-vdW-DF2 search for a saddle and its ends in our DFT code, with the learned potential PET-MAD choosing the steps (70 atoms): 479 s on 16 vCPUs (AMD EPYC).", "rev-vdW-DF2 relaxation of a slab in our DFT code (64 atoms): 29 s on 16 vCPUs (AMD EPYC).", "rev-vdW-DF2 single point on a slab in our DFT code, with a search for lower electronic states, 3 runs (64 to 70 atoms): 16 to 310 s each on 16 vCPUs (AMD EPYC).", "r²SCAN+rVV10 single point on a slab in our DFT code, with a search for lower electronic states, 2 runs (64 to 70 atoms): 130 to 145 s each on 16 vCPUs (AMD EPYC).", "optB88-vdW single point on a slab in our DFT code, with a search for lower electronic states, 2 runs (64 to 70 atoms): 32 to 84 s each on 16 vCPUs (AMD EPYC).", "RPBE single point on a slab in our DFT code, with a search for lower electronic states, 2 runs (64 to 70 atoms): 24 to 39 s each on 16 vCPUs (AMD EPYC).", "searches for saddles and their ends with a learned potential, and not DFT (70 atoms): 15 s on one shared H100.", "rev-vdW-DF2 force constants of an adsorbate by finite differences in our DFT code (70 atoms): 532 s on 16 vCPUs (AMD EPYC)."]}